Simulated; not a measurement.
{"formula": "Y2Rh3PtGa4", "space_group": "P-4m2", "property": "orbital make-up of the electronic states", "method": {"name": "r²SCAN, with Löwdin's projections of the states", "program": "our DFT code", "known_error": "In our tests on 61 crystals, our DFT code and VASP agreed within 0.05 eV on a centre and 1 point on a share nine times in ten, but another choice of orbitals often changes a share by 10 to 60% of itself, and typically moves a centre by 0.1 eV, or by 0.3 for an early metal's d and 0.7 for a metal's p."}, "notes": ["Our DFT code projects the states on free atoms' orbitals, made orthogonal by Löwdin's method, and our own script averages over energy, so counts and shares are approximate.", "A shell's centre is the mean energy of the middle 80% of its filled states, over all its element's atoms, and its marks are the means around their 10% and 90% points. Its count includes its share of the bonds, so a formally empty shell has one too.", "Energies are from the Fermi level, and states are counted down to −12 eV, or −17 for Y 4d, Ga 4s and Ga 4p. A shell may have gaps between its marks, so its centre is a mean and needn't be a level. Weight in a distant band can pull a mark far out, and the centre too.", "Densities of states are of both spins, and are converged to about 5%, except beside narrow peaks and in dips. Those at the Fermi level are averaged over about 0.1 eV, so beside a steep edge they take in its tail.", "The rest of the states lies in shells that aren't named, such as most elements' outer s, or in no orbital, as between the atoms. Most metals' empty p shells aren't projected on, so their neighbours' counts and shares take in part of that weight.", "The d shell of Y is wide enough to take in part of the neighbours' states, so its weight in the filled states and at the Fermi level can be too high.", "These states are calculated without spin–orbit coupling, which would split Pt 5d."], "values": {"filled_shells": {"Y 4d": {"electrons_per_atom": 1.8, "centre_eV": -2.75, "lower_mark_eV": -6.9, "upper_mark_eV": -0.3}, "Rh 4d": {"electrons_per_atom": 8.4, "centre_eV": -2.64, "lower_mark_eV": -4.6, "upper_mark_eV": -1.4}, "Pt 5d": {"electrons_per_atom": 8.9, "centre_eV": -3.9, "lower_mark_eV": -5.5, "upper_mark_eV": -2.1}, "Ga 4s": {"electrons_per_atom": 1.1, "centre_eV": -7.17, "lower_mark_eV": -9.0, "upper_mark_eV": -2.8}, "Ga 4p": {"electrons_per_atom": 2.2, "centre_eV": -3.35, "lower_mark_eV": -6.5, "upper_mark_eV": -0.6}}, "states_at_the_fermi_level_per_eV_per_atom": 0.45, "mean_states_per_eV_per_atom_in_ranges_from_the_fermi_level": {"−1.5 to 0 eV": 0.43, "−0.3 to 0 eV": 0.45, "0 to 0.3 eV": 0.53, "0 to 1.5 eV": 0.53}, "shares_at_the_fermi_level_percent": {"Ga 4p": 32, "Rh 4d": 28, "Y 4d": 27, "Ga 4s": 4, "Pt 5d": 3, "the rest": 6}, "states_at_the_fermi_level_per_eV_per_atom_of_its_element": {"Y 4d": 0.61, "Rh 4d": 0.42, "Pt 5d": 0.13, "Ga 4s": 0.045, "Ga 4p": 0.35}}, "structure": {"cell": {"a": 4.175, "c": 10.212}, "sites": [["Y", "2g", 0, 0.5, 0.2453], ["Rh", "1a", 0, 0, 0], ["Rh", "2g", 0, 0.5, 0.6306], ["Pt", "1b", 0.5, 0.5, 0], ["Ga", "1c", 0.5, 0.5, 0.5], ["Ga", "1d", 0, 0, 0.5], ["Ga", "2g", 0, 0.5, 0.8677]], "relaxed_in": "r²SCAN", "starting_structure": "a calculated one from the Alexandria database"}, "ground_state": {"method": "r²SCAN", "program": "our DFT code", "energy_above_hull_meV_per_atom": 39, "magnetic_order": "none"}, "notes_on_the_results": {"notes": ["Within 1.5 eV of the Fermi level the density of states, per eV and atom and averaged over about 0.1 eV, is highest (0.69) at the lower end of that range. Within 1.5 eV of the Fermi level it is lowest (0.32) at the upper end of that range."]}, "run_times": {"this_property": ["Our DFT code, r²SCAN single point with density of states (10 atoms, 324 k-points, 1,792-point k-mesh for the density of states): 38 s on 16 vCPUs (AMD EPYC)."]}}